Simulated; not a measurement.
{"formula": "C17H12Br2N4O2S", "space_group": "P-1", "property": "electric field gradients and quadrupole couplings", "method": {"name": "r²SCAN+rVV10", "program": "dft", "known_error": "In our tests on 74 crystals, 83 quadrupole couplings of various elements lay typically 10% from the measured ones, and within 25% four times in five, though small ones can be far off."}, "notes": ["The gradients are for atoms at rest. Vzz is the tensor's principal value of largest size. A coupling is the size of eQVzz/h, for the isotope's tabulated quadrupole moment Q (Stone, IAEA, INDC(NDS)-0833, 2021). A site's number counts its element's sites in the structure's order.", "Our tests had no ²H, and no ¹⁴N in a molecule. Where water or a CH₃, NH₃ or NH₄ group turns, a measured coupling is an average, and can be far smaller.", "The remaining notes are on the crystal's structure and ground state.", "In a crystal of molecules, the gap in r²SCAN+rVV10 was typically 35 to 45% narrower than by G₀W₀ in our tests."], "caution": "Some of these results are doubtful; see the notes after them.", "structure": {"cell": {"a": 7.655, "b": 7.831, "c": 14.579, "alpha": 95.79, "beta": 93.96, "gamma": 99.45}, "sites": [["C", "2i", 0.0157, 0.2945, 0.4127], ["C", "2i", 0.0386, 0.1157, 0.762], ["C", "2i", 0.0358, 0.6105, 0.6567], ["C", "2i", 0.0613, 0.9866, 0.8194], ["C", "2i", 0.0736, 0.0735, 0.1202], ["C", "2i", 0.0882, 0.4466, 0.2832], ["C", "2i", 0.1683, 0.1716, 0.7046], ["C", "2i", 0.1858, 0.2551, 0.4234], ["C", "2i", 0.183, 0.4841, 0.9343], ["C", "2i", 0.2147, 0.911, 0.8167], ["C", "2i", 0.26, 0.4086, 0.292], ["C", "2i", 0.2705, 0.3433, 0.9648], ["C", "2i", 0.3079, 0.3129, 0.3625], ["C", "2i", 0.3188, 0.0939, 0.7035], ["C", "2i", 0.331, 0.1203, 0.0327], ["C", "2i", 0.3424, 0.9625, 0.7579], ["C", "2i", 0.3939, 0.4672, 0.2276], ["H", "2i", 0.0506, 0.5188, 0.2278], ["H", "2i", 0.0819, 0.8278, 0.2393], ["H", "2i", 0.0406, 0.4392, 0.9179], ["H", "2i", 0.1508, 0.2717, 0.6605], ["H", "2i", 0.1705, 0.5847, 0.665], ["H", "2i", 0.2001, 0.5946, 0.9882], ["H", "2i", 0.2222, 0.1802, 0.4779], ["H", "2i", 0.2333, 0.8107, 0.8605], ["H", "2i", 0.244, 0.5274, 0.8734], ["H", "2i", 0.4421, 0.2852, 0.3699], ["H", "2i", 0.4396, 0.6111, 0.1281], ["H", "2i", 0.4573, 0.8991, 0.7542], ["O", "2i", 0.3389, 0.5681, 0.1679], ["O", "2i", 0.4592, 0.5754, 0.7704], ["N", "2i", 0.064, 0.2053, 0.0731], ["N", "2i", 0.2091, 0.2288, 0.0244], ["N", "2i", 0.4227, 0.3036, 0.9401], ["N", "2i", 0.4632, 0.1637, 0.9825], ["S", "2i", 0.2592, 0.9681, 0.1053], ["Br", "2i", 0.1518, 0.7859, 0.5045], ["Br", "2i", 0.4961, 0.1663, 0.6244]], "relaxed_in": "r²SCAN+rVV10", "starting_structure": "a measured one from the Crystallography Open Database"}, "values": {"sites": {"C1": {"Vzz_1e21_V_per_m2": -3.67, "asymmetry": 0.51}, "C2": {"Vzz_1e21_V_per_m2": 2.78, "asymmetry": 0.13}, "C3": {"Vzz_1e21_V_per_m2": 2.61, "asymmetry": 0.25}, "C4": {"Vzz_1e21_V_per_m2": -1.83, "asymmetry": 0.97}, "C5": {"Vzz_1e21_V_per_m2": -2.46, "asymmetry": 0.27}, "C6": {"Vzz_1e21_V_per_m2": 3.17, "asymmetry": 0.02}, "C7": {"Vzz_1e21_V_per_m2": 2.57, "asymmetry": 0.22}, "C8": {"Vzz_1e21_V_per_m2": 2.69, "asymmetry": 0.26}, "C9": {"Vzz_1e21_V_per_m2": 1.45, "asymmetry": 0.52}, "C10": {"Vzz_1e21_V_per_m2": 3.16, "asymmetry": 0.17}, "C11": {"Vzz_1e21_V_per_m2": 2.15, "asymmetry": 0.59}, "C12": {"Vzz_1e21_V_per_m2": -2.37, "asymmetry": 0.39}, "C13": {"Vzz_1e21_V_per_m2": 3.32, "asymmetry": 0.02}, "C14": {"Vzz_1e21_V_per_m2": -3.61, "asymmetry": 0.47}, "C15": {"Vzz_1e21_V_per_m2": 1.52, "asymmetry": 0.54}, "C16": {"Vzz_1e21_V_per_m2": 2.76, "asymmetry": 0.26}, "C17": {"Vzz_1e21_V_per_m2": 3.57, "asymmetry": 0.82}, "H1": {"Vzz_1e21_V_per_m2": 2.92, "asymmetry": 0.04, "isotope": "2H", "quadrupole_coupling_size_MHz": 0.202, "highest_NQR_line_MHz": 0.154}, "H2": {"Vzz_1e21_V_per_m2": 2.8, "asymmetry": 0.08, "isotope": "2H", "quadrupole_coupling_size_MHz": 0.194, "highest_NQR_line_MHz": 0.149}, "H3": {"Vzz_1e21_V_per_m2": 2.79, "asymmetry": 0.03, "isotope": "2H", "quadrupole_coupling_size_MHz": 0.193, "highest_NQR_line_MHz": 0.146}, "H4": {"Vzz_1e21_V_per_m2": 2.89, "asymmetry": 0.07, "isotope": "2H", "quadrupole_coupling_size_MHz": 0.2, "highest_NQR_line_MHz": 0.153}, "H5": {"Vzz_1e21_V_per_m2": 2.8, "asymmetry": 0.07, "isotope": "2H", "quadrupole_coupling_size_MHz": 0.193, "highest_NQR_line_MHz": 0.148}, "H6": {"Vzz_1e21_V_per_m2": 2.76, "asymmetry": 0.03, "isotope": "2H", "quadrupole_coupling_size_MHz": 0.191, "highest_NQR_line_MHz": 0.144}, "H7": {"Vzz_1e21_V_per_m2": 2.86, "asymmetry": 0.07, "isotope": "2H", "quadrupole_coupling_size_MHz": 0.198, "highest_NQR_line_MHz": 0.152}, "H8": {"Vzz_1e21_V_per_m2": 2.87, "asymmetry": 0.05, "isotope": "2H", "quadrupole_coupling_size_MHz": 0.198, "highest_NQR_line_MHz": 0.151}, "H9": {"Vzz_1e21_V_per_m2": 2.67, "asymmetry": 0.04, "isotope": "2H", "quadrupole_coupling_size_MHz": 0.184, "highest_NQR_line_MHz": 0.14}, "H10": {"Vzz_1e21_V_per_m2": 2.85, "asymmetry": 0.04, "isotope": "2H", "quadrupole_coupling_size_MHz": 0.197, "highest_NQR_line_MHz": 0.15}, "H11": {"Vzz_1e21_V_per_m2": 1.84, "asymmetry": 0.18, "isotope": "2H", "quadrupole_coupling_size_MHz": 0.127, "highest_NQR_line_MHz": 0.101}, "H12": {"Vzz_1e21_V_per_m2": 2.87, "asymmetry": 0.06, "isotope": "2H", "quadrupole_coupling_size_MHz": 0.198, "highest_NQR_line_MHz": 0.152}, "O1": {"Vzz_1e21_V_per_m2": 12.2, "asymmetry": 0.18, "isotope": "17O", "quadrupole_coupling_size_MHz": 7.58, "highest_NQR_line_MHz": 2.26}, "O2": {"Vzz_1e21_V_per_m2": -14.7, "asymmetry": 0.11, "isotope": "17O", "quadrupole_coupling_size_MHz": 9.12, "highest_NQR_line_MHz": 2.73}, "N1": {"Vzz_1e21_V_per_m2": 8.51, "asymmetry": 0.94, "isotope": "14N", "quadrupole_coupling_size_MHz": 4.21, "highest_NQR_line_MHz": 4.15}, "N2": {"Vzz_1e21_V_per_m2": -6.17, "asymmetry": 0.74, "isotope": "14N", "quadrupole_coupling_size_MHz": 3.05, "highest_NQR_line_MHz": 2.85}, "N3": {"Vzz_1e21_V_per_m2": -7.23, "asymmetry": 0.9, "isotope": "14N", "quadrupole_coupling_size_MHz": 3.58, "highest_NQR_line_MHz": 3.49}, "N4": {"Vzz_1e21_V_per_m2": -7.8, "asymmetry": 0.95, "isotope": "14N", "quadrupole_coupling_size_MHz": 3.85, "highest_NQR_line_MHz": 3.81}, "S": {"Vzz_1e21_V_per_m2": 18.7, "asymmetry": 0.93, "isotope": "33S", "quadrupole_coupling_size_MHz": 31.4, "highest_NQR_line_MHz": 17.8}, "Br1": {"Vzz_1e21_V_per_m2": 73.4, "asymmetry": 0.08, "Vzz_axis": "towards a neighbouring C", "isotope": "79Br", "quadrupole_coupling_size_MHz": 548, "highest_NQR_line_MHz": 274}, "Br2": {"Vzz_1e21_V_per_m2": 73.8, "asymmetry": 0.08, "Vzz_axis": "towards a neighbouring C", "isotope": "79Br", "quadrupole_coupling_size_MHz": 551, "highest_NQR_line_MHz": 276}}}, "ground_state": {"method": "r²SCAN+rVV10", "program": "dft", "energy_above_hull_meV_per_atom": 321, "magnetic_order": "none"}, "notes_on_the_results": {"notes": ["By Löwdin's projections, Br1's p orbital along the axis of Vzz holds 1.21 electrons, and the two across it 1.94 each on average; Br2's p orbital along the axis of Vzz holds 1.20 electrons, and the two across it 1.94 each on average. These counts move charge from anions to cations, so they compare only between sites with like neighbours, and to about 0.03 electron. In our tests such counts followed large changes of a gradient, but not always those of about 10%.", "Where the asymmetry is near 1, Vzz's sign and axis say little.", "The remaining notes are on the crystal's structure and ground state.", "Its volume ends 7% smaller than in the measured structure from which it began. The calculation leaves out thermal and zero-point expansion."]}, "run_times": {"this_property": ["r²SCAN+rVV10 single point with electric field gradients (76 atoms, 50 k-points): 47 s on 16 vCPUs (Intel Xeon).", "r²SCAN+rVV10 single point (76 atoms, 50 k-points): 73 s on 16 vCPUs (Intel Xeon).", "Together these used 32 vCPU-minutes."]}}